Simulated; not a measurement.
{"formula": "LuB2", "space_group": "P6/mmm", "property": "relaxed structure and ground state", "method": {"name": "BLYP", "program": "dft", "in_general": "The crystal is relaxed with density functional theory in a plane-wave PAW code, using BLYP, a GGA functional, with spin. DFT starts from a learned potential's guess (PET-MAD or PET-OMat) where that lies near the starting structure, and from the starting structure too where the guess goes far. A few collinear magnetic orders are tried wherever a moment survives, and the relaxation keeps the starting symmetry unless such an order lowers it. All this is at 0 K, for perfectly ordered crystals, without zero-point energy, spin–orbit coupling, a Hubbard U or long-range dispersion forces."}, "values": {"volume_Å3_per_atom": 11.5, "density_g_per_cm3": 9.46, "formation_energy_eV_per_atom": -0.618, "band_gap_eV": 0.0, "magnetic_order": "none"}, "structure": {"cell": {"a": 3.255, "c": 3.76}, "sites": [["Lu", "1a", 0, 0, 0], ["B", "2d", "1/3", "2/3", 0.5]], "relaxed_in": "BLYP", "starting_structure": "a measured one from the Crystallography Open Database", "before_relaxation": {"space_group": "P6/mmm", "cell": {"a": 3.244, "c": 3.706}, "sites": [["Lu", "1a", 0, 0, 0], ["B", "2d", "1/3", "2/3", 0.5]]}}, "measured": ["Measured at an unlisted temperature: a = 3.244 Å and c = 3.706 Å (High Temperatures-High Pressures 22, 453, 1990; COD 1510749). The relaxed volume is 2.1% larger."], "notes_on_the_results": {"notes": ["Relaxed LuB₂: space group P6/mmm, 3 atoms in the primitive cell, 11.50 Å³ per atom, 9.46 g/cm³", "Neighbours: Lu has 12 B at 2.66 Å and 6 Lu at 3.26 Å. B has 3 B at 1.88 Å and 6 Lu at 2.66 Å.", "Formation energy: −0.618 eV per atom, from hcp Lu (space group P6_3/mmc) and α-rhombohedral B (space group R-3m).", "Magnetism: no moments. No lower state came from starting with parallel spins.", "Band gap (BLYP): none, so it is a metal. The density of states at the Fermi level, averaged over about 0.1 eV, is 0.29 per eV per atom."]}, "run_times": {"this_calculation": ["BLYP single point, 4 runs (3 atoms): from 3 s (294 k-points, spin-polarised) to 8 s (1,210 k-points, light settings) on 4 vCPUs, summing to 20 s.", "BLYP relaxation, 2 runs (3 atoms): 4 s (1,440 k-points, 6 steps) and 29 s (7,200 k-points, 5 steps) on 4 vCPUs.", "BLYP single point with band energies (3 atoms, 1,584 k-points, bands at 448 k-points): 7 s on 4 vCPUs (AMD EPYC).", "Together these used 4.0 vCPU-minutes."]}}